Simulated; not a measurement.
{"film": "amorphous In–Ga–Zn oxide (In:Ga:Zn = 4:1:1)", "defect": "one added H", "method": "Plane-wave PAW DFT in VASP 6.6.1, with the potentials In_d, Ga_d_GW, Zn, O and H, at 450 eV, in a periodic amorphous cell of about 72 metal atoms, made self-consistent at the one k-point (¼, ¼, ¼). Each run begins with a rough one in PBEsol, which in a charged cell gives a BRMIX warning, as it starts from neutral atoms. Every run is a single point at a structure that r²SCAN relaxed in our DFT code, in a cell that a learned potential had quenched. A defect's structure is a minimum from a search about one site. It needn't be the lowest there, nor its charge the stable one. The cell has one defect for about 100 O, and a uniform background cancels any charge. Its O are matched to the perfect film's by the least movement, which also names any vacant site, and a distance from the defect is from the nearest of that site and its H. The O K edge is the absorption of X-rays by one O's 1s electron, in the dipole approximation, as the mean of three polarisations. The cell is made self-consistent, without spin, with a whole 1s electron or half of one taken from that O and from the cell, in the meta-GGA r²SCAN or LAK. With that density held, the empty levels are found at four special k-points. A line's energy is its level, plus the cost in total energy of the whole hole in the same functional, plus one constant for each method, which puts crystalline ZnO's highest peak at 537.6 eV, the median of seven published spectra, which span 1.1 eV. Lines are Gaussians, 1 eV wide at half height, and there are no vibrations or excitations of a second electron. Everything is for 528 to 548 eV. The edge is where the cross-section first reaches 0.25 Mb, the mean energy is weighted by it, and a peak is a maximum that stands out by 3% of the highest. An initial-state shift is the depth of r²SCAN's 1s level with no hole, less the mean in the perfect cell. For that, the levels of the half of the atoms that lie furthest from the defect are aligned with the perfect cell's. The O is the hydroxyl's, or at a vacancy the one within 4 Å whose level the vacancy changes most, up or down. It's compared with the O at the same site of the perfect film. A film's spectrum would be the mean over all its O. The initial-state shifts aren't corrected for the charged defect's periodic images or background. In, Ga and Zn count as bonded to O within 2.65, 2.35 and 2.5 Å, and to H within 2.45, 2.2 and 2.25, and H to O within 1.3.", "film's_making": "The film is modelled by 7 cubic, periodic and stoichiometric cells of 174 atoms, with no surface and no hydrogen of their own. A learned potential cooled each from a melt, at 10 K/ps from 1,900 to 700 K, at no pressure. 1 more of this film's cells was dropped for beginning to crystallise. r²SCAN relaxed the cells to zero pressure, though a cube keeps a shear stress of about 1 GPa, and aged them: it put a vacancy (neutral, and +2) or a proton at each O, or a hydride beside each metal atom, relaxed, undid that and relaxed again, and kept any form that was over 0.04 eV lower with no O–O or metal–metal bond. A wider search can still find lower ones. A sputtered or ALD film isn't made so, and its structure may differ.", "known_errors": "At three sites in r²SCAN with a whole hole, a 3×3×3 mesh in place of the four k-points changed the cross-section by 1% on average, and moved the edge and peaks by at most 0.1 eV, though a faint peak can come or go. No larger cell was tried, and no second code has repeated a spectrum.", "lab_check": "Six measured peaks of crystalline β-Ga₂O₃, In₂O₃ and Mg(OH)₂ were compared with our nearest ones. On the scale that we had fixed beforehand, from the highest peaks of ZnO and MgO, r²SCAN's with a whole hole were 1.0 eV off on average, or 30% of the peaks' spacing, which misses our bar of 15%. That matched different peaks of MgO, so after seeing the spectra we set the scale here on ZnO alone. On it the miss is 0.5 eV (15%) with a whole hole in either functional, which is no fresh test. Half a hole does as well on the oxides, but gives no separate first peak in the hydroxide. The heights weren't checked, and we found no measured spectrum of a film like these or of a defect.", "series": "O K edges: added H atoms in amorphous In–Ga–Zn oxide (In:Ga:Zn = 4:1:1)", "cell": {"name": "cell 5, site 157", "atoms_with_no_defect": "In48 Ga12 Zn12 O102", "side_Å": 13.17, "film's_density_g/cm³": 6.37}, "charge": "+1", "hydrogen_is": "a hydroxyl", "atoms_within_4_Å_of_the_defect_or_described_below,_by_their_numbers_in_this_cell,_xyz_in_Å": "H 174: 0.00 0.00 0.00; O 74: 0.69 0.69 0.01; O 112: -1.23 -1.40 -0.62; Zn 71: -0.95 -0.26 -2.11; O 92: -1.47 1.30 1.55; Ga 48: 2.21 0.48 -1.15; In 12: 1.53 0.91 1.90; O 126: 0.68 0.67 -2.56; O 87: -1.94 1.56 -1.61; O 111: 1.25 -1.33 2.44; O 157: 3.22 0.49 0.60; In 38: -0.18 2.66 -2.09; In 29: -2.20 -0.44 2.55; In 47: -3.05 1.58 0.18; O 161: -1.35 -2.44 2.15; O 77: 2.81 -1.09 -1.85; In 23: -0.66 -3.39 -1.08; O 103: -3.66 -0.36 0.89; In 1: -3.34 -1.82 -0.68; In 4: 2.08 -3.00 1.47", "about_this_form": ["The film doesn't go back once this defect is undone, so its changes include a lasting rearrangement."], "O": "atom 74", "is": "a hydroxyl's O", "neighbours_(and_how_many_O_each_metal_has)": "Ga at 1.92 Å (5 O), In at 2.08 Å (5 O); H at 0.980 Å", "from_the_defect_Å": 0.98, "in_the_perfect_film": "Ga at 1.89 Å (5 O), In at 2.07 Å (5 O), In at 2.24 Å (5 O)", "moved_from_there_Å": 0.26, "initial-state_shift_in_r²SCAN_eV": 0.79, "of_which_the_change_from_the_perfect_film_eV": 0.96, "absorption_in_the_perfect_film": {"cross-section_in_Mb_at_every_0.5_eV_from_528_eV": {"r²SCAN, whole hole": "0.00 0.00 0.00 0.00 0.02 0.07 0.17 0.33 0.52 0.74 0.91 0.92 0.84 0.76 0.66 0.55 0.52 0.60 0.69 0.70 0.66 0.61 0.60 0.61 0.58 0.53 0.48 0.45 0.45 0.41 0.36 0.35 0.40 0.45 0.43 0.37 0.32 0.31 0.32 0.32 0.35", "r²SCAN, half a hole": "0.00 0.00 0.00 0.02 0.05 0.12 0.22 0.35 0.51 0.72 0.89 0.88 0.87 0.92 0.78 0.62 0.64 0.75 0.84 0.87 0.82 0.71 0.70 0.74 0.73 0.65 0.59 0.58 0.56 0.48 0.43 0.45 0.51 0.51 0.46 0.40 0.38 0.38 0.36 0.36 0.42", "LAK, whole hole": "0.00 0.00 0.00 0.00 0.03 0.08 0.18 0.35 0.52 0.74 0.90 0.88 0.80 0.74 0.65 0.54 0.52 0.59 0.66 0.66 0.63 0.58 0.56 0.57 0.55 0.51 0.47 0.45 0.44 0.41 0.36 0.35 0.40 0.44 0.42 0.36 0.30 0.30 0.31 0.32 0.35"}, "peaks_in_eV_(and_Mb)": {"r²SCAN, whole hole": "533.3 (0.93), 537.3 (0.70), 544.6 (0.45)", "r²SCAN, half a hole": "533.2 (0.91), 534.4 (0.92), 537.5 (0.87), 539.7 (0.75), 544.3 (0.52)", "LAK, whole hole": "533.1 (0.91), 537.2 (0.67), 544.5 (0.44)"}, "edge_eV": {"r²SCAN, whole hole": 531.28, "r²SCAN, half a hole": 531.13, "LAK, whole hole": 531.22}, "mean_energy_eV": {"r²SCAN, whole hole": 538.36, "r²SCAN, half a hole": 538.51, "LAK, whole hole": 538.33}}, "absorption_with_the_defect": {"cross-section_in_Mb_at_every_0.5_eV_from_528_eV": {"r²SCAN, whole hole": "0.00 0.00 0.00 0.00 0.00 0.00 0.00 0.00 0.02 0.05 0.13 0.29 0.47 0.59 0.74 0.85 0.95 1.14 1.19 1.05 0.89 0.90 0.89 0.80 0.77 0.76 0.68 0.58 0.50 0.46 0.42 0.41 0.40 0.41 0.41 0.38 0.40 0.41 0.37 0.34 0.33", "r²SCAN, half a hole": "0.00 0.00 0.00 0.00 0.00 0.00 0.00 0.01 0.03 0.08 0.16 0.29 0.42 0.52 0.62 0.71 0.78 0.73 0.68 0.71 0.88 1.09 1.15 1.09 1.08 1.02 0.96 0.89 0.78 0.67 0.60 0.53 0.51 0.51 0.48 0.48 0.50 0.45 0.41 0.40 0.39", "LAK, whole hole": "0.00 0.00 0.00 0.00 0.00 0.00 0.00 0.00 0.02 0.05 0.13 0.28 0.45 0.59 0.74 0.86 0.96 1.15 1.23 1.07 0.85 0.84 0.86 0.77 0.73 0.71 0.65 0.55 0.49 0.45 0.42 0.41 0.40 0.40 0.41 0.38 0.39 0.41 0.37 0.33 0.32"}, "peaks_in_eV_(and_Mb)": {"r²SCAN, whole hole": "536.9 (1.20)", "r²SCAN, half a hole": "536.0 (0.78), 538.9 (1.15)", "LAK, whole hole": "536.9 (1.23), 538.8 (0.87)"}, "edge_eV": {"r²SCAN, whole hole": 533.39, "r²SCAN, half a hole": 533.37, "LAK, whole hole": 533.42}, "mean_energy_eV": {"r²SCAN, whole hole": 539.5, "r²SCAN, half a hole": 540.12, "LAK, whole hole": 539.49}}, "change_from_the_perfect_film_eV": {"edge": {"r²SCAN, whole hole": 2.11, "r²SCAN, half a hole": 2.23, "LAK, whole hole": 2.2}, "mean energy": {"r²SCAN, whole hole": 1.14, "r²SCAN, half a hole": 1.61, "LAK, whole hole": 1.15}}, "run_times": ["r²SCAN ground state, with core levels and field gradients, in VASP, 2 runs (174 to 175 atoms): 583 to 977 s each on 16 vCPUs (AMD EPYC).", "r²SCAN single point with a core hole, and its absorption at that density, in VASP, 2 runs (174 to 175 atoms): 2,614 to 3,404 s each on 16 vCPUs (AMD EPYC).", "r²SCAN single point with half a core hole, and its absorption at that density, in VASP, 2 runs (174 to 175 atoms): 1,866 to 2,132 s each on 16 vCPUs (AMD EPYC, Intel Xeon).", "LAK single point with a core hole, and its absorption at that density, in VASP, 2 runs (174 to 175 atoms): 1,930 to 2,442 s each on 16 vCPUs (AMD EPYC).", "LAK ground state, with core levels and field gradients, in VASP, 2 runs (174 to 175 atoms): 1,000 to 1,026 s each on 16 vCPUs (AMD EPYC)."]}